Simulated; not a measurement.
{"series": "A surface atom desorbs with its end groups (the surface: Si₀.₅Ge₀.₅(100)-(2×1), with one X on each dimer atom; the site: atom 50, (*Si)₂GeX₂; the atom's end groups: X₂; the atom's bonds to the solid: 2; the earlier steps: 1 × X₂; what leaves with it: X₂)", "what_changes": "the halogen X", "about": "These values are gathered from the members' own records, and the series may have further members that aren't given here. A pair of members is compared in the methods that have both. The methods disagree on it if two put it in opposite orders, each by more than any stated margin, and it's otherwise too close to tell if one is within that margin. Signs are counted likewise. A percentage is null where the mean size is within the margin. Agreement between methods doesn't show that they're right.", "quantities": [{"quantity": "the barrier from the lowest earlier minimum on the surface to the saddle, in eV", "methods_and_checks": ["Plane-wave PAW DFT on slabs in the DFT code, with no zero-point terms. A learned potential proposed the structures, r²SCAN+rVV10 converged them, and any other method is a single point on those. Against seven measured activation energies of eliminations from silanes, halodisilanes and germanes in the gas, r²SCAN+rVV10 with zero-point terms was off by 0.18 eV on average (8%), and missed our mark on the changes between like reactions (0.28 eV off, or about 100% of their mean size). On those molecules ωB97M-V (7%) and CCSD(T) (5%) met our marks. Taking SiF₂, SiCl₂, GeCl₂ or GeBr₂ out of a whole dimer on a perfect (100) terrace needed about twice the energy that their measured desorption temperatures imply (2.1 eV or 93% more, for an assumed prefactor of 10¹⁴ per second), which missed our mark, so a real face probably loses them by another route. RPBE has no dispersion term, so can put a state that dispersion binds, as it does a large adsorbed molecule, far too high. The methods' agreement is therefore also counted without it."], "members": [{"member": "F", "note": "Its own record lists a doubt.", "r²SCAN+rVV10": 2.0, "HSE06-D3(BJ)": 2.1, "rev-vdW-DF2": 1.74, "RPBE": 1.82}, {"member": "Cl", "note": "Its own record lists a doubt. Its layer is crowded, and the value includes that strain or its relief. Its one saddle only leads to an isomer that is still bound, from which the molecule leaves with no located saddle, so the reverse barrier and the rates are that isomerisation's. ", "r²SCAN+rVV10": 1.12, "HSE06-D3(BJ)": 1.17, "rev-vdW-DF2": 0.83, "RPBE": 0.52}], "agreement": {"margin": 0.03, "all methods but RPBE": {"on_each_member's_sign": {"agree": 2, "disagree": 0}, "on_each_pair's_order": {"agree": 1, "disagree": 0}}, "all methods": {"on_each_member's_sign": {"agree": 2, "disagree": 0}, "on_each_pair's_order": {"agree": 1, "disagree": 0}}, "HSE06-D3(BJ) against r²SCAN+rVV10": {"on_each_member's_sign": {"agree": 2, "disagree": 0}, "on_each_pair's_order": {"agree": 1, "disagree": 0}, "mean_difference": 0.075, "mean_absolute_difference_as_percent_of_the_mean_size": 4.8, "mean_absolute_difference_in_changes_between_members_as_percent_of_their_mean_size": 5.7}, "rev-vdW-DF2 against r²SCAN+rVV10": {"on_each_member's_sign": {"agree": 2, "disagree": 0}, "on_each_pair's_order": {"agree": 1, "disagree": 0}, "mean_difference": -0.275, "mean_absolute_difference_as_percent_of_the_mean_size": 17.6, "mean_absolute_difference_in_changes_between_members_as_percent_of_their_mean_size": 3.4}, "RPBE against r²SCAN+rVV10": {"on_each_member's_sign": {"agree": 2, "disagree": 0}, "on_each_pair's_order": {"agree": 1, "disagree": 0}, "mean_difference": -0.39, "mean_absolute_difference_as_percent_of_the_mean_size": 25.0, "mean_absolute_difference_in_changes_between_members_as_percent_of_their_mean_size": 47.7}}}, {"quantity": "the largest rise on the whole way from the reactants to the products, any desorption included, in eV", "methods_and_checks": ["Plane-wave PAW DFT on slabs in the DFT code, with no zero-point terms. A learned potential proposed the structures, r²SCAN+rVV10 converged them, and any other method is a single point on those. Against seven measured activation energies of eliminations from silanes, halodisilanes and germanes in the gas, r²SCAN+rVV10 with zero-point terms was off by 0.18 eV on average (8%), and missed our mark on the changes between like reactions (0.28 eV off, or about 100% of their mean size). On those molecules ωB97M-V (7%) and CCSD(T) (5%) met our marks. Taking SiF₂, SiCl₂, GeCl₂ or GeBr₂ out of a whole dimer on a perfect (100) terrace needed about twice the energy that their measured desorption temperatures imply (2.1 eV or 93% more, for an assumed prefactor of 10¹⁴ per second), which missed our mark, so a real face probably loses them by another route. RPBE has no dispersion term, so can put a state that dispersion binds, as it does a large adsorbed molecule, far too high. The methods' agreement is therefore also counted without it."], "members": [{"member": "F", "note": "Its own record lists a doubt.", "r²SCAN+rVV10": 2.54, "HSE06-D3(BJ)": 2.53, "rev-vdW-DF2": 1.79, "RPBE": 1.82}, {"member": "Cl", "note": "Its own record lists a doubt. Its layer is crowded, and the value includes that strain or its relief. Its one saddle only leads to an isomer that is still bound, from which the molecule leaves with no located saddle, so the reverse barrier and the rates are that isomerisation's. ", "r²SCAN+rVV10": 1.22, "HSE06-D3(BJ)": 1.4, "rev-vdW-DF2": 0.88, "RPBE": 0.52}], "agreement": {"margin": 0.03, "all methods but RPBE": {"on_each_member's_sign": {"agree": 2, "disagree": 0}, "on_each_pair's_order": {"agree": 1, "disagree": 0}}, "all methods": {"on_each_member's_sign": {"agree": 2, "disagree": 0}, "on_each_pair's_order": {"agree": 1, "disagree": 0}}, "HSE06-D3(BJ) against r²SCAN+rVV10": {"on_each_member's_sign": {"agree": 2, "disagree": 0}, "on_each_pair's_order": {"agree": 1, "disagree": 0}, "mean_difference": 0.085, "mean_absolute_difference_as_percent_of_the_mean_size": 5.1, "mean_absolute_difference_in_changes_between_members_as_percent_of_their_mean_size": 14.4}, "rev-vdW-DF2 against r²SCAN+rVV10": {"on_each_member's_sign": {"agree": 2, "disagree": 0}, "on_each_pair's_order": {"agree": 1, "disagree": 0}, "mean_difference": -0.545, "mean_absolute_difference_as_percent_of_the_mean_size": 29.0, "mean_absolute_difference_in_changes_between_members_as_percent_of_their_mean_size": 31.1}, "RPBE against r²SCAN+rVV10": {"on_each_member's_sign": {"agree": 2, "disagree": 0}, "on_each_pair's_order": {"agree": 1, "disagree": 0}, "mean_difference": -0.71, "mean_absolute_difference_as_percent_of_the_mean_size": 37.8, "mean_absolute_difference_in_changes_between_members_as_percent_of_their_mean_size": 1.5}}}, {"quantity": "the reaction energy, in eV", "methods_and_checks": ["Plane-wave PAW DFT on slabs in the DFT code, with no zero-point terms. A learned potential proposed the structures, r²SCAN+rVV10 converged them, and any other method is a single point on those. Against seven measured activation energies of eliminations from silanes, halodisilanes and germanes in the gas, r²SCAN+rVV10 with zero-point terms was off by 0.18 eV on average (8%), and missed our mark on the changes between like reactions (0.28 eV off, or about 100% of their mean size). On those molecules ωB97M-V (7%) and CCSD(T) (5%) met our marks. Taking SiF₂, SiCl₂, GeCl₂ or GeBr₂ out of a whole dimer on a perfect (100) terrace needed about twice the energy that their measured desorption temperatures imply (2.1 eV or 93% more, for an assumed prefactor of 10¹⁴ per second), which missed our mark, so a real face probably loses them by another route. RPBE has no dispersion term, so can put a state that dispersion binds, as it does a large adsorbed molecule, far too high. The methods' agreement is therefore also counted without it."], "members": [{"member": "F", "note": "Its own record lists a doubt.", "r²SCAN+rVV10": 2.54, "HSE06-D3(BJ)": 2.53, "rev-vdW-DF2": 1.79, "RPBE": 1.06}, {"member": "Cl", "note": "Its own record lists a doubt. Its layer is crowded, and the value includes that strain or its relief.", "r²SCAN+rVV10": 1.12, "HSE06-D3(BJ)": 1.31, "rev-vdW-DF2": 0.6, "RPBE": -0.92}], "agreement": {"margin": 0.03, "all methods but RPBE": {"on_each_member's_sign": {"agree": 2, "disagree": 0}, "on_each_pair's_order": {"agree": 1, "disagree": 0}}, "all methods": {"on_each_member's_sign": {"agree": 1, "disagree": 1}, "on_each_pair's_order": {"agree": 1, "disagree": 0}}, "HSE06-D3(BJ) against r²SCAN+rVV10": {"on_each_member's_sign": {"agree": 2, "disagree": 0}, "on_each_pair's_order": {"agree": 1, "disagree": 0}, "mean_difference": 0.09, "mean_absolute_difference_as_percent_of_the_mean_size": 5.5, "mean_absolute_difference_in_changes_between_members_as_percent_of_their_mean_size": 14.1}, "rev-vdW-DF2 against r²SCAN+rVV10": {"on_each_member's_sign": {"agree": 2, "disagree": 0}, "on_each_pair's_order": {"agree": 1, "disagree": 0}, "mean_difference": -0.635, "mean_absolute_difference_as_percent_of_the_mean_size": 34.7, "mean_absolute_difference_in_changes_between_members_as_percent_of_their_mean_size": 16.2}, "RPBE against r²SCAN+rVV10": {"on_each_member's_sign": {"agree": 1, "disagree": 1}, "on_each_pair's_order": {"agree": 1, "disagree": 0}, "mean_difference": -1.76, "mean_absolute_difference_as_percent_of_the_mean_size": 96.2, "mean_absolute_difference_in_changes_between_members_as_percent_of_their_mean_size": 39.4}}}]}